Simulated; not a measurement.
{"formula": "Na3BiCd2O6", "space_group": "C2/m", "property": "relaxed structure and formation energy", "method": {"name": "r²SCAN", "program": "dft", "known_error": "On oxides and halides in our tests, it missed measured formation enthalpies by 0.07 eV per atom and volumes by 1% on average. Its competing phases and elements may have used any of our builds. Put on one zero, their energies agreed within 0.13 meV per atom in nine of ten, but about one magnetic run in fifty ended in another state."}, "notes": ["A learned potential took the relaxation's first steps, and DFT finished it. No distortion of lower symmetry was looked for, except any that an order of spins or orbitals brings, so the crystal may be unstable against one.", "The values with spin–orbit coupling rest on a further run, with no atom moved. All the others leave it out. In our tests on four compounds of Pb, formation energies lay 0.12 eV per atom below measured enthalpies on average without the coupling, and 0.03 below with it.", "The hull is built from a list of measured and predicted phases of these elements, in the same method. Most of those were relaxed by a learned potential and then loosely by DFT, which in a few left the potential's cell as it was.", "Without spin–orbit coupling, which lowers free atoms of Tl, Pb, Bi and Po, the cohesive energy is too high.", "A label such as Na1 counts that element's sites, in the structure's order.", "The formation energy is relative to bcc Na, rhombohedral Bi, hcp Cd and O₂ molecules.", "Our list of phases has no other structure of this formula, so none was compared.", "The gap of an oxide of Zn, Cd, In or tetravalent Sn in r²SCAN is often half the real one."], "structure": {"cell": {"a": 5.765, "b": 9.954, "c": 5.785, "beta": 109.75}, "sites": [["Na", "2a", 0, 0, 0], ["Na", "4g", 0, 0.3294, 0], ["Bi", "2d", 0, 0.5, 0.5], ["Cd", "4h", 0, 0.1666, 0.5], ["O", "4i", 0.268, 0, 0.718], ["O", "8j", 0.2274, 0.3465, 0.7234]], "relaxed_in": "r²SCAN", "before_relaxation": {"source": "a calculated one from the Alexandria database", "space_group": "C2/m", "cell": {"a": 5.861, "b": 10.109, "c": 5.9, "beta": 109.78}, "sites": [["Na", "2a", 0, 0, 0], ["Na", "4g", 0, 0.3307, 0], ["Bi", "2d", 0, 0.5, 0.5], ["Cd", "4h", 0, 0.1668, 0.5], ["O", "4i", 0.2674, 0, 0.7177], ["O", "8j", 0.2274, 0.3463, 0.7239]]}}, "values": {"formation_energy_eV_per_atom": -1.471, "energy_above_hull_meV_per_atom": 0, "cohesive_energy_eV_per_atom": 3.53, "band_gap_eV": 1.42, "gap_is_direct": false, "least_direct_gap_eV": 1.51, "density_g_per_cm3": 6.36, "volume_Å3_per_atom": 13.02, "magnetic_order": "none", "formation_energy_with_spin_orbit_eV_per_atom": -1.432, "band_gap_with_spin_orbit_eV": 1.44, "least_direct_gap_with_spin_orbit_eV": 1.52, "dimensions_of_bonding": 3, "is_polar": false, "nearest_neighbours_Å": {"Bi–O": 2.13, "Cd–O": 2.33, "Na–O": 2.38}, "neighbours": {"Na1": "6 O (4 at 2.38 and 2 at 2.60 Å) [NaO₆ octahedron, angles 80 to 100°]", "Na2": "6 O (2 at 2.39, 2 at 2.42 and 2 at 2.53 Å) [NaO₆ octahedron, angles 79 to 96°]", "Bi": "6 O (2 at 2.13 and 4 at 2.14 Å) [BiO₆ octahedron]", "Cd": "6 O (4 at 2.33 and 2 at 2.35 Å) [CdO₆ octahedron, angles 79 to 96°]", "O1": "1 Bi at 2.13 Å, 2 Cd at 2.33 Å and 3 Na (2 at 2.42 and 1 at 2.60 Å)", "O2": "1 Bi at 2.14 Å, 2 Cd at 2.33 and 2.35 Å and 3 Na (1 at 2.38, 1 at 2.39 and 1 at 2.53 Å)"}, "shortest_distances_of_other_pairs_Å": {"Na–Na": 3.28, "Na–Cd": 3.32, "Cd–Cd": 3.32, "Bi–Cd": 3.32, "Na–Bi": 3.32}, "lowest_mixture_of_other_formulas": [{"formula": "Na3BiO4", "space_group": "P2/c", "share_of_atoms": 0.667, "formation_energy_eV_per_atom": -1.527, "structure_is_from": "the Materials Project"}, {"formula": "CdO", "space_group": "Fm-3m", "share_of_atoms": 0.333, "formation_energy_eV_per_atom": -1.257, "structure_is_from": "the Materials Project"}], "energy_above_that_mixture_meV_per_atom": -34}, "notes_on_the_results": {"notes": ["Through its 6 O, each Na shares edges with 6 Na, 2 Bi and 4 Cd, and corners with 2 Bi and 4 Cd. Through its 6 O, Bi shares edges with 6 Na and 6 Cd, and corners with 6 Na. Through its 6 O, Cd shares edges with 6 Na, 3 Bi and 3 Cd, and corners with 6 Na.", "The relaxed crystal is itself among the listed phases, one from Alexandria.", "No moments survive from a start with parallel spins.", "The band gap is indirect, from a point near k = (0.29, 0, 0.38) to Γ. The least direct gap lies at Γ. Here k is in the reciprocal axes of the conventional cell."]}, "run_times": {"relaxation_and_ground_state": ["The learned potential PET-MAD, first guess at the structure, which DFT may not use (12 atoms): 15 s on 4 vCPUs (Intel Xeon).", "r²SCAN single point, 3 runs (12 atoms): from 7 s (36 k-points) to 22 s (256 k-points) on 4 vCPUs, summing to 41 s.", "r²SCAN relaxation (12 atoms, 63 k-points, 5 steps): 18 s on 4 vCPUs (Intel Xeon).", "r²SCAN single point with band energies (12 atoms, 63 k-points, bands at 137 k-points): 7 s on 16 vCPUs (AMD EPYC).", "r²SCAN single point with band energies (12 atoms, 63 k-points, bands at 37 k-points): 9 s on 4 vCPUs (AMD EPYC).", "r²SCAN+SOC single point with band energies (12 atoms, 36 k-points, bands at 12 k-points): 6 s on 16 vCPUs (AMD EPYC).", "Together these used 9.0 vCPU-minutes."]}}